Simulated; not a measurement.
{"formula": "Rb2Mg3Cl8", "space_group": "C2/m", "property": "spin–orbit splittings at the band edges", "method": {"name": "r²SCAN with spin–orbit coupling", "program": "dft", "known_error": "In our tests on 11 semiconductors with no atom heavier than tellurium, r²SCAN's split-off energies were typically 5% under the measured ones (in Carrier and Wei, arXiv:cond-mat/0403409), while its gaps are usually too narrow, and its spin splittings have had only one test against measurement (Sakano et al., arXiv:1205.3005)."}, "notes": ["The bands, and so the gap, were made self-consistent with spin–orbit coupling, with no atom moved.", "The crystal has an inversion, which with time reversal keeps every level twofold, so no band's spins are split.", "Coordinates of k are in the reciprocal axes of the conventional cell.", "The remaining notes are on the crystal's structure and ground state.", "The gap of a halide in r²SCAN+rVV10 is typically 25 to 35% too narrow, by our tests."], "structure": {"cell": {"a": 15.525, "b": 7.48, "c": 6.45, "beta": 107.22}, "sites": [["Rb", "4i", 0.2624, 0, 0.83], ["Mg", "2a", 0, 0, 0], ["Mg", "4h", 0, 0.2609, 0.5], ["Cl", "4i", 0.0929, 0, 0.3965], ["Cl", "4i", 0.3981, 0, 0.5486], ["Cl", "8j", 0.0908, 0.2318, 0.8871]], "relaxed_in": "r²SCAN+rVV10", "starting_structure": "a calculated one from the Alexandria database"}, "values": {"r²SCAN_gap_without_the_coupling_eV": 5.61, "r²SCAN_gap_with_the_coupling_eV": 5.6, "valence_top_at": "zone-boundary point k = (1, 0, −0.5)", "conduction_bottom_at": "Γ", "valence_spin_splitting_meV": 0, "valence_spin_splitting_coefficient_α_eV_Å": 0, "conduction_spin_splitting_meV": 0, "conduction_spin_splitting_coefficient_α_eV_Å": 0}, "ground_state": {"method": "r²SCAN+rVV10", "program": "dft", "energy_above_hull_meV_per_atom": 37, "magnetic_order": "none"}, "notes_on_the_results": {"notes": ["Without the coupling, neither edge is a threefold level that lies clear of the other bands, so no split-off energy is given."]}, "run_times": {"this_property": ["r²SCAN single point, 2 runs (13 atoms): 13 s (30 k-points) and 17 s (120 k-points) on 4 vCPUs (Intel Xeon).", "r²SCAN single point with band energies (13 atoms, 30 k-points, bands at 62 k-points): 6 s on 16 vCPUs (Intel Xeon).", "r²SCAN single point with band energies (13 atoms, 30 k-points, bands at 25 k-points): 26 s on 4 vCPUs (Intel Xeon).", "r²SCAN+SOC single point with band energies (13 atoms, 30 k-points, with a search for the band edges over many further k-points): 23 s on 16 vCPUs (Intel Xeon).", "Together these used 11 vCPU-minutes."]}}